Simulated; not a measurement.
{"formula": "NaAgPuBr5", "space_group": "C2/c", "property": "Bader charges", "method": {"name": "r²SCAN+U (U = 1 eV on Pu), with Bader's analysis of the density", "program": "our DFT code", "known_error": "In our tests on over 100 crystals, our DFT code's and VASP's mean charges of an element differed by 0.01 e in the median, and by about 0.3 e at most, in perchlorates, where our DFT code's match a calculation with all the electrons."}, "notes": ["A Bader charge is not an oxidation state: in a salt it's usually smaller, and in an alloy it also counts how the atoms share the space.", "Our own script averages the atoms' charges, and gives any maximum of the density on a bond between two like atoms of a non-metal or metalloid to those atoms.", "The values leave out spin–orbit coupling.", "The remaining notes are on the crystal's structure and ground state.", "With spin–orbit coupling a gap in r²SCAN+U is usually too narrow, so it needn't be nearer the real one than the gap without.", "r²SCAN+U can choose the wrong magnetic order, or give one to a crystal that really has none."], "caution": "The crystal's structure or ground state is in some doubt; see the notes after the results.", "values": {"mean_charges_e": {"Na": 0.89, "Ag": 0.52, "Pu": 1.95, "Br": -0.67}, "mean_basin_volumes_Å3": {"Na": 11.1, "Ag": 24.4, "Pu": 21.6, "Br": 41.6}}, "structure": {"cell": {"a": 8.14, "b": 13.463, "c": 10.533, "beta": 109.12}, "sites": [["Na", "4e", 0, 0.4443, 0.25], ["Ag", "4e", 0, 0.7225, 0.25], ["Pu", "4a", 0, 0, 0], ["Br", "4e", 0, 0.0914, 0.25], ["Br", "8f", 0.1657, 0.4059, 0.9557], ["Br", "8f", 0.1911, 0.1692, 0.6375]], "relaxed_in": "r²SCAN+U (U = 1 eV on Pu)", "starting_structure": "a calculated one from the Alexandria database"}, "ground_state": {"method": "r²SCAN+U", "program": "our DFT code", "energy_above_hull_meV_per_atom": 42, "magnetic_order": "ferromagnetic", "kind_of_order_is_decided_in_this_method": false}, "notes_on_the_results": {"notes": ["The basins leave out 3% of the cell, where the density is under 0.001 electrons per bohr³.", "The remaining notes are on the crystal's structure and ground state.", "The ground state's moments on plutonium are the spins alone, without the orbital moments that spin–orbit coupling brings. The real moments on plutonium, and their order, may be quite different, or they may vanish.", "The magnetic order is undecided, since the lowest states are too close to rank with confidence.", "The gap depends on the order: in r²SCAN+U and on the same k-points, another state, with opposed spins and no net moment, has a gap that is 0.05 eV wider."]}, "run_times": {"this_property": ["Our DFT code, r²SCAN+U single point with Bader charges (16 atoms, 96 k-points, spin-polarised): 94 s on 16 vCPUs (Intel Xeon)."]}}